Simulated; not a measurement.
{"formula": "CsAgMn2Cl6", "space_group": "C2/c", "property": "relaxed structure and formation energy", "method": {"name": "r²SCAN+U+rVV10 (U = 1.7 eV on Mn)", "program": "dft", "known_error": "On oxides and halides with a U in our tests, it missed measured formation enthalpies by 0.03 eV per atom and volumes by 2% on average. Its competing phases and elements may have used any of our builds. Put on one zero, their energies agreed within 0.13 meV per atom in nine of ten, but about one magnetic run in fifty ended in another state."}, "notes": ["A learned potential took the relaxation's first steps, and DFT finished it. No distortion of lower symmetry was looked for, except any that an order of spins or orbitals brings, so the crystal may be unstable against one.", "The hull is built from a list of measured and predicted phases of these elements, in the same method. Most of those were relaxed by a learned potential and then loosely by DFT, which in a few left the potential's cell as it was.", "The energies of the metals with a U, and of O₂, F₂ and Cl₂, each have a shift that is fitted to measured formation enthalpies.", "A label such as Cl1 counts that element's sites, in the structure's order.", "The formation energy is relative to bcc Cs, fcc Ag, Mn's fitted energy and Cl₂'s fitted energy.", "Our list of phases has no other structure of this formula, so none was compared.", "In our tests on five chlorides and bromides, the gap in r²SCAN with a U was up to 1.5 eV too narrow.", "r²SCAN+U+rVV10 can choose the wrong magnetic order, or give one to a crystal that really has none."], "caution": "Some of these results are doubtful; see the notes after them.", "structure": {"cell": {"a": 14.946, "b": 11.911, "c": 6.859, "beta": 114.03}, "sites": [["Cs", "4e", 0, 0.1857, 0.25], ["Ag", "4e", 0, 0.5858, 0.25], ["Mn", "8f", 0.2442, 0.101, 0.9208], ["Cl", "8f", 0.1126, 0.4193, 0.1594], ["Cl", "8f", 0.1482, 0.0196, 0.0988], ["Cl", "8f", 0.1566, 0.2748, 0.7554]], "relaxed_in": "r²SCAN+U+rVV10 (U = 1.7 eV on Mn)", "before_relaxation": {"source": "a calculated one from the Alexandria database", "space_group": "C2/c", "cell": {"a": 14.09, "b": 12.76, "c": 7.287, "beta": 108.99}, "sites": [["Cs", "4e", 0, 0.1949, 0.25], ["Ag", "4e", 0, 0.6065, 0.25], ["Mn", "8f", 0.2223, 0.0957, 0.8288], ["Cl", "8f", 0.1058, 0.4216, 0.1138], ["Cl", "8f", 0.1447, 0.0192, 0.0468], ["Cl", "8f", 0.1564, 0.2601, 0.7238]]}}, "values": {"formation_energy_eV_per_atom": -1.546, "energy_above_hull_meV_per_atom": 59, "band_gap_eV": 3.55, "gap_is_direct": false, "least_direct_gap_eV": 3.63, "density_g_per_cm3": 3.36, "volume_Å3_per_atom": 27.88, "magnetic_order": "antiferromagnetic", "kind_of_order_is_decided_in_this_method": true, "net_moment_μB_per_formula_unit": 0.0, "dimensions_of_bonding": 3, "is_polar": false, "nearest_neighbours_Å": {"Mn–Cl": 2.43, "Ag–Cl": 2.62, "Cs–Cl": 3.43}, "neighbours": {"Cs": "8 Cl at 3.43 to 3.51 Å", "Ag": "6 Cl (2 at 2.62, 2 at 2.83 and 2 at 2.86 Å) [AgCl₆ octahedron, angles 80 to 109°]", "Mn": "5 Cl at 2.43 to 2.58 Å", "Cl1": "1 Mn at 2.43 Å, 2 Ag at 2.62 and 2.83 Å and 1 Cs at 3.44 Å", "Cl2": "2 Mn at 2.43 and 2.53 Å (115° apart) and 2 Cs at 3.43 and 3.51 Å", "Cl3": "2 Mn at 2.46 and 2.58 Å (94° apart), 1 Ag at 2.86 Å and 1 Cs at 3.47 Å"}, "shortest_distances_of_other_pairs_Å": {"Ag–Mn": 3.57, "Mn–Mn": 3.69, "Ag–Ag": 3.99}, "lowest_mixture_of_other_formulas": [{"formula": "CsMn4Cl9", "space_group": "I4_1/a", "share_of_atoms": 0.467, "formation_energy_eV_per_atom": -1.759, "structure_is_from": "the Materials Project"}, {"formula": "CsMnCl3", "space_group": "R-3m", "share_of_atoms": 0.333, "formation_energy_eV_per_atom": -1.982, "structure_is_from": "the Materials Project"}, {"formula": "AgCl", "space_group": "Fm-3m", "share_of_atoms": 0.2, "formation_energy_eV_per_atom": -0.617, "structure_is_from": "the Materials Project"}], "energy_above_that_mixture_meV_per_atom": 59}, "notes_on_the_results": {"notes": ["The crystal's relaxation moved far from the starting structure.", "Through its 6 Cl, Ag shares edges with 2 Ag and 2 Mn, and corners with 4 Mn. Through its 5 Cl, Mn shares edges with 1 Ag and 1 Mn, and corners with 2 Ag and 2 Mn (Mn–Cl–Mn 115°). That count leaves out Cs.", "Occupations of the d shells' natural orbitals, out of 1 for each spin, with U = 1.7 eV on Mn: Mn, majority 1.00 × 3, 0.99 × 2 and minority 0.10, 0.07, 0.04, 0.03, 0.02.", "The band gap is indirect, from the zone-boundary point k = (0.5, 0.5, 0) to Γ. The least direct gap lies at Γ. Here k is in the reciprocal axes of the conventional cell."]}, "run_times": {"relaxation_and_ground_state": ["The learned potential PET-OMat, first guess at the structure, which DFT may not use (20 atoms): 6 s on 4 vCPUs (AMD EPYC).", "r²SCAN+U+rVV10 single point, 20 runs (spin-polarised): from 8 s (20 atoms, 12 k-points, light settings) to 48 s (20 atoms, 80 k-points) on 16 vCPUs (Intel Xeon), summing to 5.2 min.", "r²SCAN+U+rVV10 single point, 4 runs (20 atoms, 12 k-points, spin-polarised, light settings): 20 to 23 s each on 4 vCPUs (Intel Xeon), summing to 88 s.", "r²SCAN+U+rVV10 relaxation, 2 runs (20 atoms, spin-polarised): 9 s (24 k-points, 2 steps) and 29 s (18 k-points, 9 steps) on 16 vCPUs (Intel Xeon).", "r²SCAN+U+rVV10 single point with band energies, 2 runs (20 atoms, 80 k-points, spin-polarised): 38 s (bands at 76 k-points) and 49 s (bands at 21 k-points) on 16 vCPUs.", "Together these used 2.0 vCPU-hours."]}}